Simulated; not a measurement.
{"formula": "Ag2MgSnTe4", "space_group": "I-42m", "property": "refractive index and optical absorption", "method": {"name": "r²SCAN+rVV10 by independent particles, moved to HSE06's gap, without excitons, local fields, phonons or spin–orbit coupling", "program": "dft", "known_error": "In our tests on 54 crystals with direct gaps over 1.2 eV, it missed the refractive index measured below the gap by 3% on average, while Abbe numbers were about a quarter too high, and absorption near the edge was often only half the measured."}, "notes": ["The onsets share the error of HSE06's gap. In our tests on 80 compounds of Cu or Ag, HSE06 missed the measured gap by 0.35 eV on average, and was usually too narrow.", "The remaining notes are on the crystal's structure and ground state.", "The ground state's two gaps alone don't show whether spin–orbit coupling has inverted the bands.", "r²SCAN+rVV10 puts Cu's and Ag's filled d levels too high, so such a compound's gap is typically 0.6 to 1.1 eV too narrow, and can close.", "With spin–orbit coupling a gap in r²SCAN+rVV10 is usually too narrow, unless the bands are inverted, so it needn't be nearer the real one than the gap without."], "caution": "Some of these results are doubtful; see the notes after them.", "structure": {"cell": {"a": 6.396, "c": 12.93}, "sites": [["Ag", "4d", 0, 0.5, 0.25], ["Mg", "2a", 0, 0, 0], ["Sn", "2b", 0, 0, 0.5], ["Te", "8i", 0.2478, 0.2478, 0.3726]], "relaxed_in": "r²SCAN+rVV10", "starting_structure": "a calculated one, made by putting other elements into a structure from the Materials Project or the Crystallography Open Database and relaxing it with the learned potential PET-OMat"}, "values": {"refractive_index_at_long_wavelengths": 2.98, "electronic_permittivity": 8.87, "refractive_index_at_589_nm": 3.02, "refractive_index_at_589_nm_by_polarisation": {"across c": 2.79, "along c": 3.44}, "birefringence_at_long_wavelengths": 0.133, "birefringence_at_589_nm": 0.647, "abbe_number": null, "onset_of_direct_absorption_at_1_per_μm_eV": 0.88, "onset_above_band_gap_eV": 0.04, "onset_of_direct_absorption_at_10_per_μm_eV": 1.6, "direct_absorption_at_589_nm_per_μm": 19, "efficiency_of_an_ideal_solar_cell_0.5_μm_thick_by_direct_absorption_percent": 25.9}, "ground_state": {"method": "r²SCAN+rVV10", "program": "dft", "energy_above_hull_meV_per_atom": 42, "magnetic_order": "none"}, "notes_on_the_results": {"notes": ["Every transition is moved up by 0.44 eV, which makes the least direct gap 0.84 eV, as in HSE06. That is also its band gap.", "The transition across r²SCAN+rVV10's least direct gap, at Γ, is allowed: its Kane energy 2|p|²/m is 2.91 eV, as a mean over polarisations (4.4 across c and 0.00 along c). That is summed over the 2 transitions within about 0.03 eV of the lowest.", "Some polarisation reaches 1 per μm at 0.86 eV, and at 1.05 eV all of them do, a spread of 0.18 eV. By axis, it is first reached at 0.86 eV across c and 1.05 eV along c.", "Up to 8 eV, the mean ε₂, smoothed, has peaks of 4.8 at 2.1 eV, 11 at 4.6 eV and 9.9 at 5.3 eV.", "Light of 589 nm lies above the direct gap, so the index there is the real part of a complex one, which we haven't tested and which can change fast with the wavelength. The mean index doesn't rise from 656 nm to 486, where it is 3.03 and 2.81, so it has no Abbe number.", "Sunlight (AM1.5G) offers 52.4 mA/cm² above the band gap of 0.84 eV, of which a film 500 nm thick on a mirror, with no reflection at its front, absorbs 50.6. With only the radiative loss of a perfect absorber with that gap, a film's efficiency would be 25.9%. That is as uncertain as the absorption near the edge.", "The shift exceeds the gap that it corrects, so the strength of the absorption near the edge is uncertain. If p, d or f levels of Te form a band edge, spin–orbit coupling mixes them, which can shrink the spread between polarisations.", "Spin–orbit coupling, which is left out, narrows the least direct gap by 0.23 eV, and may move the onsets by as much.", "The remaining notes are on the crystal's structure and ground state.", "Another structure of this formula, one from Alexandria in space group I-4, lies 8 meV per atom below the crystal."]}, "run_times": {"this_property": ["HSE06 single point with band energies (8 atoms, 75 k-points, bands at 1 k-point): 29 s on 16 vCPUs (AMD EPYC).", "HSE06 single point (8 atoms, 75 k-points): 47 s on 16 vCPUs (AMD EPYC).", "r²SCAN+rVV10 single point with independent-particle optics, 2 runs (8 atoms, 147 k-points): 31 s (1 k-point for the optics, 12 empty bands) and 2.7 min (46 empty bands) on 4 vCPUs (AMD EPYC).", "Together these used 33 vCPU-minutes."]}}